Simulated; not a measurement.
{"formula": "SrMg2As2", "space_group": "P-3m1", "property": "Seebeck coefficient against doping and temperature", "of": {"carriers": "holes"}, "method": {"name": "Boltzmann equation at a constant relaxation time, on HSE06's bands with spin–orbit coupling, as our own script fitted them to its levels and r²SCAN's", "program": "The DFT code and BoltzTraP2 26.3.1"}, "notes": ["BoltzTraP2 interpolated the bands from 342 k-points that symmetry leaves distinct, and misses further points near the edges by about 1 meV.", "Each mass is that of one parabolic band with as many holes and the same conductivity or Seebeck coefficient.", "The values without an axis are for grains of all orientations side by side.", "While one sign of carrier conducts, the coefficient depends on how the relaxation time changes with energy, and not on its length. The second set of values has scattering in proportion to the density of states, which in doped crystals missed measurements by more, nearly always falling short, and sometimes had the wrong sign.", "Doping only moves the Fermi level in the static crystal's bands, which is crude at 10²¹ per cm³. Phonon drag and polarons are left out, and whether the crystal can be so doped or so heated isn't calculated.", "The remaining notes are on the crystal's structure and ground state.", "The gap in r²SCAN+rVV10 is typically 20 to 30% too narrow, by our tests."], "caution": "Some of these results are doubtful; see the notes after them.", "structure": {"cell": {"a": 4.401, "c": 7.385}, "sites": [["Sr", "1a", 0, 0, 0], ["Mg", "2d", "1/3", "2/3", 0.3715], ["As", "2d", "1/3", "2/3", 0.738]], "relaxed_in": "r²SCAN+rVV10", "starting_structure": "a calculated one from the Materials Project"}, "values": {"net_doping_per_cm3": [1e+18, 1e+19, 1e+20, 1e+21], "seebeck_coefficient_microvolt_per_K": {"300 K": [475, 281, 114, 41], "600 K": [576, 380, 196, 79], "900 K": [644, 446, 257, 114]}, "seebeck_coefficient_with_scattering_by_density_of_states_microvolt_per_K": {"300 K": [416, 224, 69, 12], "600 K": [509, 313, 132, 28], "900 K": [567, 369, 181, 47]}, "seebeck_coefficient_by_axis_microvolt_per_K": {"a": {"300 K": [476, 281, 114, 41], "600 K": [577, 380, 196, 80], "900 K": [645, 447, 258, 116]}, "c": {"300 K": [474, 280, 113, 41], "600 K": [575, 378, 195, 78], "900 K": [642, 444, 255, 109]}}, "conductivity_over_relaxation_time_1e18_per_ohm_m_s": {"300 K": [0.049, 0.48, 4.5, 34], "600 K": [0.044, 0.43, 4.1, 33], "900 K": [0.04, 0.39, 3.8, 32]}, "conductivity_over_relaxation_time_by_axis_1e18_per_ohm_m_s": {"a": {"300 K": [0.048, 0.48, 4.5, 34], "600 K": [0.043, 0.43, 4.1, 33], "900 K": [0.039, 0.39, 3.8, 33]}, "c": {"300 K": [0.05, 0.49, 4.5, 34], "600 K": [0.044, 0.44, 4.2, 33], "900 K": [0.04, 0.4, 3.8, 32]}}, "undoped_seebeck_coefficient_microvolt_per_K": {"900 K": -367}, "undoped_seebeck_coefficient_with_scattering_by_density_of_states_microvolt_per_K": {"900 K": -160}, "undoped_seebeck_coefficient_by_axis_microvolt_per_K": {"a": {"900 K": -538}, "c": {"900 K": 447}}, "undoped_conductivity_over_relaxation_time_1e18_per_ohm_m_s": {"900 K": 0.00012}, "undoped_conductivity_over_relaxation_time_by_axis_1e18_per_ohm_m_s": {"a": {"900 K": 0.00015}, "c": {"900 K": 6.3e-05}}, "undoped_carriers_of_each_sign_per_cm3": {"900 K": 1100000000000000.0}, "fermi_level_below_the_valence_band_top_eV": {"300 K": [-0.08, -0.01, 0.08, 0.31], "600 K": [-0.21, -0.09, 0.05, 0.3], "900 K": [-0.38, -0.2, 0.0, 0.28]}, "conductivity_mass_in_electron_masses": {"300 K": [0.58, 0.58, 0.63, 0.83], "600 K": [0.65, 0.65, 0.68, 0.84], "900 K": [0.71, 0.72, 0.74, 0.87]}, "seebeck_mass_in_electron_masses": {"300 K": [0.87, 0.87, 0.91, 1.4], "600 K": [0.95, 0.95, 1.0, 1.4], "900 K": [1.1, 1.1, 1.1, 1.4]}, "highest_power_factor_over_relaxation_time_1e10_W_per_m_K2_s": {"300 K": 5.9, "600 K": 21, "900 K": 42}, "doping_at_that_power_factor_per_cm3": {"300 K": 8e+19, "600 K": 1e+21, "900 K": 1e+21}, "seebeck_coefficient_at_that_power_factor_microvolt_per_K": {"300 K": 130, "600 K": 79, "900 K": 114}, "with_a_coefficient_of_at_least_100_microvolt_per_K": {"highest_power_factor_over_relaxation_time_1e10_W_per_m_K2_s": {"600 K": 20}, "doping_at_that_power_factor_per_cm3": {"600 K": 5e+20}, "seebeck_coefficient_at_that_power_factor_microvolt_per_K": {"600 K": 101}}, "gap_of_these_bands_eV": 1.85}, "ground_state": {"method": "r²SCAN+rVV10", "program": "dft", "energy_above_hull_meV_per_atom": 0, "magnetic_order": "none"}, "notes_on_the_results": {"notes": ["The bands are r²SCAN's, corrected by a fit to HSE06's own levels at 44 k-points. Near the edges the fit misses a point that is left out of it by about 2 meV, on average.", "The bands have a gap of 1.85 eV, against a gap of 1.64 eV in r²SCAN with spin–orbit coupling.", "Within 0.3 eV of their top, the valence bands have maxima at Γ (one valley, shared by 2 bands).", "The undoped values hang on the gap, and the coefficient above all on the assumption that electrons and holes have the same relaxation time. At 900 K they hold only for a perfect crystal, since a real one's defects can outnumber so few carriers. At 900 K the coefficient can be tens of μV/K off, since the sums count no state over 18 kT from the Fermi level. At 300 and 600 K the gap is too wide for the sums to give them.", "The highest power factor is sought among the dopings of 10¹⁷ to 10²¹ per cm³ that give the coefficient the carriers' own sign, and leave the Fermi level within 0.5 eV of the gap. At 600 and 900 K it is still rising at one of those limits. At 600 K its coefficient is under 100 μV/K in size, so the carriers' own conduction of heat would leave a poor thermoelectric."], "on_the_method": {"known_error": "In our only tests with gaps over 1 eV in r²SCAN, on three oxides and TiCoSb, whose gaps reach 2.2 eV, it fell short of all 14 measured coefficients, typically by a third."}}, "run_times": {"this_property": ["r²SCAN single point, 2 runs (5 atoms): 6 s (75 k-points) and 7 s (375 k-points) on 4 vCPUs (AMD EPYC).", "r²SCAN single point with band energies, 2 runs (5 atoms, 75 k-points): 7 s (bands at 25 k-points) and 9 s (bands at 69 k-points) on 4 vCPUs (AMD EPYC).", "r²SCAN+SOC single point with band energies, 3 runs (5 atoms, 75 k-points): from 10 s (bands at 12 k-points) to 18 s (bands at 44 k-points) on 4 vCPUs (AMD EPYC), summing to 44 s.", "r²SCAN+SOC single point with band energies, 2 runs (5 atoms, 75 k-points): 16 s (bands at 164 k-points) and 18 s (bands at 154 k-points) on 16 vCPUs (AMD EPYC).", "Gaussian-process model of a hybrid's correction to the bands, 3 runs: 1 to 2 s each on 4 vCPUs (AMD EPYC), summing to 5 s.", "HSE06+SOC single point with band energies, 2 runs (5 atoms, 75 k-points, light settings): 93 s (bands at 14 k-points) and 97 s (bands at 18 k-points) on 16 vCPUs (Intel Xeon).", "BoltzTraP2, band interpolation and Boltzmann transport (5 atoms, 7 bands, 342 irreducible k-points): 8 s on 4 vCPUs (AMD EPYC).", "BoltzTraP2, band interpolation and search for valleys (5 atoms, 7 bands, 342 irreducible k-points): 5 s on 4 vCPUs (AMD EPYC).", "Together these used 66 vCPU-minutes."]}}